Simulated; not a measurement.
{"formula": "V2FePt6", "space_group": "P-62m", "property": "Bader charges", "method": {"name": "r²SCAN, with Bader's analysis of the density", "program": "our DFT code", "known_error": "In our tests on over 100 crystals, our DFT code's and VASP's mean charges of an element differed by 0.01 e in the median, and by about 0.3 e at most, in perchlorates, where our DFT code's match a calculation with all the electrons."}, "notes": ["Sites are numbered by element in the order of the structure's list, and are given only where an element's atoms differ by 0.05 e or more.", "A Bader charge is not an oxidation state: in a salt it's usually smaller, and in an alloy it also counts how the atoms share the space.", "Our own script averages the atoms' charges, and gives any maximum of the density on a bond between two like atoms of a non-metal or metalloid to those atoms.", "Electrons between the atoms, as in an electride, count as an atom's unless the density has a maximum there.", "The values leave out spin–orbit coupling.", "The remaining notes are on the crystal's structure and ground state.", "r²SCAN puts the magnetic metals Cr, Fe and Co too low in energy beside many of their compounds, so one that has been made can seem unstable, most of all where that element is among its competing phases.", "r²SCAN can give a metal moments that are too large, or that the real one lacks, and can choose the wrong order."], "caution": "The crystal's structure or ground state is in some doubt; see the notes after the results.", "values": {"mean_charges_e": {"V": 1.28, "Fe": 0.88, "Pt": -0.57}, "charges_of_unlike_sites_e": {"Pt1": -0.53, "Pt2": -0.62}, "mean_basin_volumes_Å3": {"V": 9.4, "Fe": 9.5, "Pt": 17.1}}, "structure": {"cell": {"a": 7.405, "c": 2.76}, "sites": [["V", "2c", "1/3", "2/3", 0], ["Fe", "1b", 0, 0, 0.5], ["Pt", "3f", 0.2984, 0, 0], ["Pt", "3g", 0.6345, 0, 0.5]], "relaxed_in": "r²SCAN", "starting_structure": "a calculated one from the Alexandria database"}, "ground_state": {"method": "r²SCAN", "program": "our DFT code", "energy_above_hull_meV_per_atom": 90, "magnetic_order": "antiferromagnetic"}, "notes_on_the_results": {"notes": ["The remaining notes are on the crystal's structure and ground state.", "A non-collinear magnetic order, of which none was calculated, is likely to be lower.", "In its magnetic order, a distortion shifts atoms by up to 0.02 Å, which is averaged out in the structure that is given."]}, "run_times": {"this_property": ["Our DFT code, r²SCAN single point with Bader charges (36 atoms, 192 k-points, spin-polarised): 29 min on 16 vCPUs (Intel Xeon)."]}}